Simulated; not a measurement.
{"formula": "BaCoIrO6", "space_group": "P312", "property": "effective masses", "method": {"name": "r²SCAN+U without spin–orbit coupling or phonons, as the bare bands' conductivity masses, averaged over each edge's carriers at 300 K", "program": "The DFT code and BoltzTraP2 26.3.1"}, "notes": ["A carrier's mass is the harmonic mean over directions.", "The distance to the next band is the least at one k-point, among the states within 0.1 eV of the edge.", "The masses are averaged over magnetic domains.", "Spin–orbit coupling on its heavy atoms can change the masses markedly.", "The moments are held in their order, which a real crystal may have lost at 300 K. Another order, even of nearly the same energy, can halve or double a heavy mass.", "These masses can depend strongly on the U, and with the same U two codes differed by a quarter in one of our tests. Real carriers in such a crystal may hop as small polarons, which are left out.", "The remaining notes are on the crystal's structure and ground state.", "The ground state leaves out spin–orbit coupling, which may narrow its gap.", "r²SCAN+U can choose the wrong magnetic order, or give one to a crystal that really has none."], "caution": "Some of these results are doubtful; see the notes after them.", "structure": {"cell": {"a": 5.079, "c": 5.667}, "sites": [["Ba", "1a", 0, 0, 0], ["Co", "1d", "1/3", "2/3", 0.5], ["Ir", "1f", "2/3", "1/3", 0.5], ["O", "6l", 0.0044, 0.397, 0.6874]], "relaxed_in": "r²SCAN+U (U = 2.3 eV on Co)", "starting_structure": "a calculated one from the Alexandria database"}, "values": {"electron_mass_mₑ": 2.5, "electron_masses_by_direction_mₑ": {"in the ab plane": 1.9, "along c": 6.4}, "electron_density_of_states_mass_mₑ": 3.6, "effective_density_of_conduction_states_at_300_K_per_cm3": 1.7e+20, "distance_to_the_next_conduction_band_of_its_spin_eV": 0.05, "hole_mass_mₑ": 12, "hole_masses_by_direction_mₑ": {"in the ab plane": 15, "along c": 8.2}, "hole_density_of_states_mass_mₑ": 18, "effective_density_of_valence_states_at_300_K_per_cm3": 1.9e+21, "distance_to_the_next_valence_band_of_its_spin_eV": 0.01}, "ground_state": {"method": "r²SCAN+U", "program": "dft", "energy_above_hull_meV_per_atom": 40, "magnetic_order": "antiferromagnetic"}, "notes_on_the_results": {"notes": ["The gap of these bands, 0.26 eV, is well under HSE06's, 1.16, so their edges may be other states than the real ones, or have other shapes.", "The magnetic cell is twice as large as the crystal's primitive cell. That folds the bands, so the next band can be the same one, brought from another wavevector.", "The remaining notes are on the crystal's structure and ground state.", "In its magnetic order, a distortion strains the crystal by up to 0.6% and shifts atoms by up to 0.01 Å, which is averaged out in the structure that is given.", "Where a spin is spread over several atoms, as here, the gap in r²SCAN+U was mostly from a tenth to nearly all of HSE06's in our tests."], "on_the_method": {"known_error": "We have no test on magnets or on bands as narrow as its holes', whose masses depend strongly on the functional and the U, and whose real carriers often hop as small polarons."}}, "run_times": {"this_property": ["r²SCAN+U single point with band energies, 6 runs (18 atoms, 360 k-points, spin-polarised): from 57 s (bands at 2 k-points) to 2.1 min (bands at 320 k-points) on 16 vCPUs (AMD EPYC), summing to 8.5 min.", "BoltzTraP2, band interpolation and Boltzmann transport (18 atoms, 14 bands, 341 irreducible k-points): 8 s on 4 vCPUs (AMD EPYC).", "Together these used 2.3 vCPU-hours."]}}